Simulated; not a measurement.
{"formula": "SmRu4B4", "space_group": "I4_1/acd", "property": "plasma frequency and Fermi velocity", "method": {"name": "r²SCAN", "program": "Our DFT code and BoltzTraP2 26.3.1", "known_error": "In our tests on 28 metals, its plasma frequencies missed the measured ones by 13% in the median and were mostly too high, most of all in the magnets Fe and FeSn, at 1.7 and 2.6 times the measured."}, "notes": ["BoltzTraP2 interpolated the bands from 851 irreducible k-points. The sums over the Fermi surface are at 300 K, without spin–orbit coupling. The plasma frequency is Drude's, unscreened. All electrons are taken to have one mean free path λ, which isn't calculated. Correlations that make electrons heavier are left out.", "The remaining notes are on the crystal's structure and ground state.", "A real form can lie above another if it is made at high pressure or temperature. DFT can also misrank two forms, as r²SCAN puts rutile above anatase, and hcp Co above bcc.", "Sm is calculated as trivalent, with its 4f electrons held in the core, so their moment and levels are left out. Its PAW file is pslibrary's, regenerated with an added f projector that was set by agreement with VASP."], "caution": "The crystal's structure or ground state is in some doubt; see the notes after the results.", "values": {"plasma_frequency_eV": 2.31, "rms_fermi_velocity_1e5_m_per_s": 1.69, "resistivity_times_mean_free_path_1e-16_ohm_m2": 16.8, "lowest_plasma_frequency_eV": 1.75, "highest_plasma_frequency_eV": 2.54, "resistivity_times_mean_free_path_along_best_axis_1e-16_ohm_m2": 14.0, "resistivity_times_mean_free_path_along_worst_axis_1e-16_ohm_m2": 28.3}, "structure": {"origin_choice": 2, "cell": {"a": 7.485, "c": 15.034}, "sites": [["Sm", "8b", 0, 0.25, 0.125], ["Ru", "32g", 0.1154, 0.1038, 0.4366], ["B", "32g", 0.1429, 0.0834, 0.2935]], "relaxed_in": "r²SCAN", "starting_structure": "a calculated one from the Materials Project"}, "ground_state": {"method": "r²SCAN", "program": "our DFT code", "energy_above_hull_meV_per_atom": 16, "magnetic_order_without_4f_moments": "none"}, "notes_on_the_results": {"notes": ["The plasma frequency is 2.54 eV in the ab plane and 1.75 along c, with a root mean square of 2.31. On their own k-mesh, these sums have 0.84 states per eV and atom at the Fermi level.", "The resistivity times λ is 14.0 × 10⁻¹⁶ Ω m² in the ab plane and 28.3 along c, with a harmonic mean of 16.8.", "The remaining notes are on the crystal's structure and ground state.", "Another structure of this formula, one built by analogy with a form of SmOs₄B₄, in space group P4_2/n, lies 16 meV per atom below the crystal."]}, "run_times": {"this_property": ["Our DFT code, r²SCAN single point with band energies, 10 runs (36 atoms, 147 k-points): from 20 s (bands at 27 k-points) to 2.1 min (bands at 426 k-points) on 16 vCPUs (AMD EPYC), summing to 14 min.", "BoltzTraP2, band interpolation and Boltzmann transport, 5 runs (36 atoms, 13 bands): from 3 s (66 irreducible k-points) to 9 s (851 irreducible k-points) on 4 vCPUs (AMD EPYC), summing to 24 s.", "Together these used 3.7 vCPU-hours."]}}